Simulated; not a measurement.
{"formula": "CdGa2SnAs4", "space_group": "I-42m", "property": "second-order optical susceptibility", "method": {"name": "r²SCAN perturbation theory to third order, for the electrons at low frequency with the ions held, on the structure from r²SCAN+rVV10", "program": "The DFT code, with our own scripts for the figures over directions", "known_error": "The error of these figures isn't known, since our tests against measurement counted no such run."}, "notes": ["The response has local fields but no excitons, and keeps r²SCAN's own gap, which is about 0.3 eV on its k-mesh, though a mesh can miss the band edges.", "A direction in square brackets is a lattice vector's.", "If spin–orbit coupling, which this response leaves out, makes the real gap narrower than r²SCAN's is without it, the electrons' response is probably larger, and if it closes or inverts the gap these values don't hold.", "The remaining notes are on the crystal's structure and ground state.", "The ground state's two gaps alone don't show whether spin–orbit coupling has inverted the bands.", "With spin–orbit coupling a gap in r²SCAN+rVV10 is usually too narrow, unless the bands are inverted, so it needn't be nearer the real one than the gap without."], "caution": "Some of these results are doubtful; see the notes after them.", "values": {"powder_d_pm_per_V": null, "largest_d_with_pump_and_harmonic_polarised_alike_pm_per_V": null}, "structure": {"cell": {"a": 5.852, "c": 11.732}, "sites": [["Cd", "2a", 0, 0, 0], ["Ga", "4d", 0, 0.5, 0.25], ["Sn", "2b", 0, 0, 0.5], ["As", "8i", 0.2502, 0.2502, 0.1346]], "relaxed_in": "r²SCAN+rVV10", "starting_structure": "a calculated one from the Alexandria database"}, "ground_state": {"method": "r²SCAN+rVV10", "program": "dft", "energy_above_hull_meV_per_atom": 24, "magnetic_order": "none"}, "notes_on_the_results": {"notes": ["This run failed a check, so its figures are only in these notes, as calculated, and aren't given as values. In r²SCAN+rVV10 the gap is only 0.27 eV, under our limit of 0.3 eV, below which a response of third order may be far off. In r²SCAN+rVV10 the least direct gap is only 0.27 eV, under our limit of 0.7 eV, below which a response of third order depends strongly on the gap, and may not be converged.", "d = χ⁽²⁾/2 in pm/V, with x, y and z along a, b and c: d₁₄ = +273, and symmetry gives the rest.", "Kurtz and Perry's root mean square over orientations, as for a powder, is 231 pm/V. With the pump and its harmonic polarised alike, d reaches 315 pm/V, along [221].", "The electrons' refractive index at low frequency is 3.698 for light polarised across c and 3.679 along it. Miller's ratio, the powder's d over the cube of the mean susceptibility of 12.6, is 0.115 pm/V. The run bounds its own numerical error at 0.09 pm/V in an entry of d.", "The remaining notes are on the crystal's structure and ground state.", "In r²SCAN+rVV10, a gap as narrow as this crystal's is often half the real one, or less."]}, "run_times": {"this_property": ["r²SCAN DFPT Raman tensors and χ⁽²⁾ with their ground state (8 atoms, 4×4×4 k-mesh, 8×8×8 k-mesh for the density and further k-points of its own for the field's response): 22 min on 16 vCPUs (AMD EPYC)."]}}